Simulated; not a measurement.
{"step": "Ge• + H₂ → Ge–H + H", "site": "a dangling bond on Ge, backed by two Si and one Ge", "place": "0.9 Å into the Si₀.₂₅Ge₀.₇₅ from interface 1, relaxed Si₀.₂₅Ge₀.₇₅(001) under SiO₂", "stack": "SiO₂ on relaxed Si₀.₂₅Ge₀.₇₅(001)", "series": ["a molecule that passivates one dangling bond and frees an H atom (at H106, a dangling bond on Ge, backed by two Si and one Ge) in a stack of SiO₂ on relaxed Si₀.₂₅Ge₀.₇₅(001), by the molecule", "the step X• + H₂ → X–H + H (X is the site's own atom), at the dangling bonds in a stack of SiO₂ on relaxed Si₀.₂₅Ge₀.₇₅(001)", "X• + H₂ → X–H + H (X is the site's own atom), at the dangling bond that H106 leaves in a stack of SiO₂ on relaxed Si₀.₇₅Ge₀.₂₅(001), and in stacks of the same bonding, by the channel's share of Ge"], "model": "The clean cell has 212 atoms and is 11.2 × 11.2 Å in the plane. It repeats 18 Å of Si₀.₂₅Ge₀.₇₅ and 12 Å of amorphous SiO₂, with no vacuum. In the plane the Si₀.₂₅Ge₀.₇₅ has r²SCAN's lattice constant (a = 5.611 Å). The alloy is ordered, but its atoms that bond to the film's anions are all Si, and those that bear H are Ge. Its band edges are those of a 16-atom cell of another order, which in r²SCAN lay within 0.06 eV (about 10% of the gap) of the mean of six random 64-atom ones. The film is one small, fully bonded network of about 2.2 g/cm³, which stands in for the glass. The channel's atoms with one, two and three bonds to O number 5, 2 and 1 at interface 1, and 4, 3 and 2 at interface 2. The cell has the bonds of a model of SiO₂ on relaxed Si₀.₅Ge₀.₅(001). That is one of 48 networks that were annealed by switching bonds under a model of springs, with four H atoms on chosen sorts of site. The learned potential PET-MAD relaxed the lowest, and r²SCAN chose among eight for a low energy, a clean gap, a small field in the channel and a usual density. The cell was aged until 47 anneals and pushes with PET-MAD proposed nothing that r²SCAN put 0.01 eV lower. r²SCAN then relaxed its atoms and its period. A real interface has many local structures, and this is only one. The alloy's order has two planes of pure Ge and two of half Ge in turn, which a trend with depth will follow.", "method": "Plane-wave PAW DFT in our DFT code, with waves that fade out about a cutoff of 510 eV and end at 561, the one k-point (¼, ¼, ¼) and 0.01 eV of Gaussian smearing. A model of springs sketched routes for this step, with its possible partners and the sides from which they meet. A learned potential followed those, and proposed 3 routes. The meta-GGA r²SCAN took a single point at each one's top, and relaxed the ends of each, with all atoms free in a fixed lattice. It ran a climbing-image nudged elastic band of five inner images on 2 of them, and the one with about the lowest top is given, with a preference for the named bonds and for low ends. The screened hybrid HSE06 then relaxed that route's ends and band again. The values in the double range-separated hybrid HISS and the long-range corrected hybrid LC-ωPBE are single points on HSE06's structures. The values in r²SCAN+rVV10 and the GGA RPBE are single points on r²SCAN's structures. The periodic images of each stage's fitted dipole are removed by this study's own model of layered dielectrics. Every functional's start, top and end were solved with a search for lower electronic states. This is one step at one site of one model, and another mechanism can be lower. The energies have no vibrations, tunnelling or temperature.", "known_errors": "Against 10 measured activation energies of H₂'s reaction with dangling bonds and of the H's loss, with zero-point terms, HSE06 was 0.35 eV off on average (16% of their size). That missed our marks, but beat predicting no change between like cases. The others' mean misses were: HISS 0.36 eV (17%), r²SCAN 0.39 eV (18%). At the Si and Ge of a channel, its barriers counted from H₂ in the gas were on average 0.33 eV too low (21%), and its energies to free an H atom 0.48 eV too high (18%). Some of the measured barriers count from H₂ dissolved in the oxide, which could move that first error by 0.1 eV (6%) either way. Those are all in Si, SiGe, SiC or SiO₂, and no other material's, passivant's or step's energy was checked. In 162 cases drawn at random, a wider search from another seed found a top over 0.1 eV lower in r²SCAN for 11, by up to 1.05 eV (65% of its barrier). In 124 cases, VASP's r²SCAN barrier on the same structures differed by 0.01 eV on average (0.9%). A site alone was relaxed once from the clean stack's structure, with no search for lower forms. ", "notes": ["In HSE06 and r²SCAN the H that is given off ends bonded to Si97, and not as a free atom.", "In HSE06, HISS, LC-ωPBE, r²SCAN, r²SCAN+rVV10 and RPBE the end has spin or a change of bonds elsewhere in the stack. Its energy then depends on this thin cell, so no barrier or reaction energy uses it."], "conventions": "The reaction energy is the end's less the start's. Each is this route's own local minimum, with the reactants or the products side by side, and their lowest form can lie well under it. Atoms keep their numbers in the clean stack, but for added ones and the site's own H, which follow those, and z runs across the layers. Each near atom is given in one periodic image, so a bond may cross the cell's edge. An IAO charge is an atom's charge in our DFT code's intrinsic atomic orbitals.", "bonds_in_HSE06": {"broken": ["Si97–Ge100", "H213–H214"], "formed": ["Si97–H214", "Ge102–H213"]}, "barrier_eV": {"HSE06": 0.75, "HISS": 0.89, "LC-ωPBE": 1.09, "r²SCAN": 0.65, "r²SCAN+rVV10": 0.66, "RPBE": 0.66}, "eV over the neutral dangling bond alone and H₂ in the gas": {"start": {"HSE06": 0.05, "HISS": 0.03, "LC-ωPBE": 0.06, "r²SCAN": -0.01, "r²SCAN+rVV10": -0.1, "RPBE": 0.19}, "top": {"HSE06": 0.8, "HISS": 0.92, "LC-ωPBE": 1.14, "r²SCAN": 0.65, "r²SCAN+rVV10": 0.56, "RPBE": 0.85}}, "eV over the neutral passivated site alone and a free H atom": {"start": {"HSE06": -1.23, "HISS": -1.17, "LC-ωPBE": -1.07, "r²SCAN": -1.39, "r²SCAN+rVV10": -1.45, "RPBE": -1.32}, "top": {"HSE06": -0.48, "HISS": -0.28, "LC-ωPBE": 0.02, "r²SCAN": -0.73, "r²SCAN+rVV10": -0.79, "RPBE": -0.66}}, "reaction_energy_between_the_separated_parts_eV": {"HSE06": 1.28, "HISS": 1.2, "LC-ωPBE": 1.13, "r²SCAN": 1.38, "r²SCAN+rVV10": 1.35, "RPBE": 1.51}, "agreement_of_the_functionals": {"spread_of_the_barrier": "0.44 eV, or 59% of HSE06's barrier"}, "paths": {"HSE06": {"distance_along_it_angstrom": [0.0, 1.36, 2.46, 3.87, 5.38, 6.5, 7.8], "uncorrected_energy_eV": [0.0, 0.06, 0.14, 0.21, 0.33, 0.75, 0.27], "lengths_angstrom": {"Si97–Ge100": [2.43, 2.43, 2.43, 2.43, 2.42, 2.55, 3.41], "Si97–H214": [5.75, 5.04, 4.2, 3.38, 2.51, 1.76, 1.47], "Ge102–H213": [3.79, 3.3, 2.85, 2.4, 2.26, 1.7, 1.52], "H213–H214": [0.74, 0.74, 0.74, 0.75, 0.76, 1.09, 1.5]}}, "r²SCAN": {"distance_along_it_angstrom": [0.0, 1.27, 2.5, 4.11, 5.34, 6.41, 7.7], "uncorrected_energy_eV": [0.0, 0.06, 0.18, 0.21, 0.33, 0.65, 0.26], "lengths_angstrom": {"Si97–Ge100": [2.44, 2.44, 2.44, 2.43, 2.42, 2.57, 3.44], "Si97–H214": [5.74, 5.06, 4.33, 3.12, 2.5, 1.76, 1.47], "Ge102–H213": [3.81, 3.36, 2.65, 2.39, 2.22, 1.72, 1.52], "H213–H214": [0.74, 0.74, 0.74, 0.75, 0.76, 1.06, 1.5]}}}, "hydrogen's_vibrations_in_r²SCAN": {"moving_atoms_with_all_others_held": ["H213", "H214"], "harmonic_modes_per_cm": {"start": [115, 218, 244, 325, 353, 4406], "top": ["819i", 462, 643, 864, 965, 1276], "end": [518, 597, 610, 810, 2126, 2215], "H₂ in the gas": [4437]}, "zero_point_energy_to_add_eV": {"barrier": {"H": -0.09, "D": -0.064}, "top_over_H₂_in_the_gas": {"H": -0.01, "D": -0.01}, "reverse_barrier": {"H": -0.165, "D": -0.117}, "reaction_energy": {"H": 0.075, "D": 0.053}}}, "rates": {"about": "Estimates as (kT/h) exp(−barrier/kT), with any zero-point term above, and with no entropy or tunnelling. They are for atoms that already lie as at that end, so the supply of a reactant isn't in them. A barrier under 0.15 eV has none, nor has a path with no top between its ends, or an end that is held or that lies over a dip. The isotope ratio is from the harmonic partition functions of the modes above. An error of 0.1 eV is a factor of 18 at 125 °C, and of 6 at 400 °C.", "forward at 125 °C": {"log10_per_second": {"HSE06": 4.6, "HISS": 2.8, "LC-ωPBE": 0.3, "r²SCAN": 5.8, "r²SCAN+rVV10": 5.7, "RPBE": 5.7}, "spread_in_decades": 5.5, "rate_over_that_with_D_for_every_moving_H": 4.5}, "forward at 400 °C": {"log10_per_second": {"HSE06": 8.2, "HISS": 7.2, "LC-ωPBE": 5.7, "r²SCAN": 9.0, "r²SCAN+rVV10": 8.9, "RPBE": 8.9}, "spread_in_decades": 3.3, "rate_over_that_with_D_for_every_moving_H": 2.9}}, "electrons_in_HSE06": {"gap of Si₀.₂₅Ge₀.₇₅, eV": 0.83, "start": {"iao_charges": {"H213": -0.01, "H214": 0.01, "Ge102": -0.12}, "hirshfeld_spins": {"Ge102": 0.6}, "localised orbitals over the valence edge of Si₀.₂₅Ge₀.₇₅": [{"eV": -0.79, "spin": "up", "filling": 1.0, "largest_shares": {"Ge102": 0.29, "Ge88": 0.04}}, {"eV": 0.75, "spin": "down", "filling": 0.0, "largest_shares": {"Ge102": 0.42, "Si94": 0.07}}]}, "top": {"iao_charges": {"H213": -0.01, "H214": -0.05, "Ge102": -0.06}, "hirshfeld_spins": {"Ge102": 0.17, "H214": 0.14, "Si97": 0.08, "Ge100": 0.08}, "localised orbitals over the valence edge of Si₀.₂₅Ge₀.₇₅": [{"eV": 0.4, "spin": "down", "filling": 0.0, "largest_shares": {"H214": 0.15, "Ge102": 0.1, "Si90": 0.07, "H213": 0.06}}]}, "end": {"iao_charges": {"H213": -0.03, "H214": -0.13, "Ge102": -0.08}, "hirshfeld_spins": {"Ge100": 0.49}}}, "ends_in_HSE06": {"start": [{"atom": "H213", "bonds_angstrom": {"H214": 0.744}}, {"atom": "H214", "bonds_angstrom": {"H213": 0.744}}, {"atom": "Ge102", "bonds_angstrom": {"Si94": 2.409, "Si105": 2.41, "Ge91": 2.477}, "bond_angles_degrees": [106.5, 109.2, 117.6]}], "end": [{"atom": "H213", "bonds_angstrom": {"Ge102": 1.517}}, {"atom": "H214", "bonds_angstrom": {"Si97": 1.469}}, {"atom": "Ge102", "bonds_angstrom": {"H213": 1.517, "Si105": 2.374, "Si94": 2.405, "Ge91": 2.488}, "bond_angles_degrees": [104.5, 104.8, 105.9, 108.3, 108.5, 123.5]}]}, "near_atoms_in_HSE06_angstrom": {"start": {"H214": [-1.03, 1.16, 4.18], "H213": [-0.98, 0.88, 3.49], "Si97": [1.39, -1.42, -0.35], "O195": [1.2, -1.47, 1.3], "Si90": [2.23, 0.59, -1.43], "Ge102": [-1.99, 1.94, -0.01], "Ge89": [-0.57, -2.16, -1.52], "O155": [1.65, 0.77, 2.34], "Si117": [2.28, -0.69, 2.24], "O158": [0.27, 2.95, 2.13], "Si133": [1.75, 2.35, 2.26], "O212": [-3.46, -1.38, 0.83], "Si94": [-3.44, 0.72, -1.49], "Ge91": [-0.63, 3.54, -1.33], "O178": [-1.92, -1.69, 3.01], "Ge100": [3.11, -3.13, -0.45], "Si105": [-3.01, 3.22, 1.76], "Si101": [-4.66, -0.73, -0.12], "Si113": [-0.33, 4.41, 2.5], "Si127": [-1.32, -2.05, 4.48], "O198": [0.29, -2.03, 4.72], "O209": [-1.93, 4.3, 2.32], "O150": [-3.74, 2.52, 3.04], "O143": [-4.15, 4.02, 0.96], "O205": [-2.0, -1.08, 5.58], "O174": [-0.86, 3.17, 5.92], "O204": [-1.99, 1.14, 6.91], "Si142": [-2.56, -0.35, 6.9], "Si130": [-1.75, 2.69, 7.18]}, "top, those over 0.1 Å from the start": {"H214": [0.0, 0.0, 0.0], "H213": [-0.77, 0.73, 0.24], "Si97": [1.2, -1.26, -0.25], "O195": [1.25, -1.55, 1.41], "Ge100": [3.02, -3.04, -0.42]}, "end, those over 0.1 Å from the start": {"H214": [-0.12, 0.05, 0.45], "H213": [-1.22, 1.05, 0.67], "Si97": [0.84, -0.88, -0.15], "O195": [1.48, -1.64, 1.21], "Ge102": [-2.14, 2.06, 0.0], "O155": [1.69, 0.66, 2.32], "Si117": [2.4, -0.78, 2.22], "O158": [0.25, 2.86, 2.19], "Ge100": [3.26, -3.28, -0.39], "Si105": [-3.06, 3.32, 1.79], "O150": [-3.7, 2.63, 3.11], "O143": [-4.23, 4.15, 1.07]}}, "other_routes_in_r²SCAN": ["Its top lies 0.05 eV over the given one's."], "run_times": ["r²SCAN relaxation in our DFT code (212 atoms): 55 s on 16 vCPUs (AMD EPYC).", "r²SCAN single point with a search for lower states in our DFT code, 5 runs (211 to 213 atoms): 140 to 288 s each on 16 vCPUs (AMD EPYC).", "sketches of the reaction's routes from a model of springs: 4 s on 2 vCPUs (AMD EPYC).", "searches for saddles and their ends with a learned potential, and not DFT (213 atoms): 21 s on one shared H100.", "r²SCAN single point in our DFT code, 3 runs (213 atoms): 73 to 77 s each on 16 vCPUs (AMD EPYC).", "r²SCAN relaxation of a reaction's end in our DFT code, 7 runs (211 to 213 atoms): 135 to 200 s each on 16 vCPUs (AMD EPYC).", "r²SCAN elastic band in our DFT code, 2 runs (213 atoms): 1,102 to 1,420 s each on 32 vCPUs (AMD EPYC).", "HSE06 relaxation in our DFT code (212 atoms): 328 s on 16 vCPUs (AMD EPYC).", "HSE06 single point with a search for lower states in our DFT code, 5 runs (211 to 213 atoms): 38 to 53 s each on one H200.", "HSE06 relaxation of a reaction's end in our DFT code, 2 runs (213 atoms): 24 to 27 s each on one H200.", "HSE06 elastic band in our DFT code (213 atoms): 253 s on one H200.", "HSE06 relaxation of a reaction's end in our DFT code (211 atoms): 23 s on one H100.", "HISS single point with a search for lower states in our DFT code, 4 runs (211 to 213 atoms): 53 to 96 s each on one H200.", "HISS single point with a search for lower states in our DFT code (212 atoms): 64 s on one H100.", "RPBE single point with a search for lower states in our DFT code, 5 runs (211 to 213 atoms): 89 to 148 s each on 16 vCPUs (AMD EPYC).", "r²SCAN+rVV10 single point with a search for lower states in our DFT code, 5 runs (211 to 213 atoms): 110 to 282 s each on 16 vCPUs (AMD EPYC).", "LC-ωPBE single point with a search for lower states in our DFT code, 5 runs (211 to 213 atoms): 75 to 130 s each on one H200.", "r²SCAN displacements of hydrogen in our DFT code, 3 runs (213 atoms): 581 to 776 s each on 16 vCPUs (AMD EPYC)."]}